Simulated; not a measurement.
{"formula": "SrMg22Ga6", "space_group": "Fm-3m", "property": "electric field gradients and quadrupole couplings", "method": {"name": "r²SCAN", "program": "dft", "known_error": "In our tests on 74 crystals, 83 quadrupole couplings of various elements lay typically 10% from the measured ones, and within 25% four times in five, though small ones can be far off."}, "notes": ["The gradients are for atoms at rest. Vzz is the tensor's principal value of largest size. A coupling is the size of eQVzz/h, for the isotope's tabulated quadrupole moment Q (Stone, IAEA, INDC(NDS)-0833, 2021). A site's number counts its element's sites in the structure's order."], "caution": "Some of these results are doubtful; see the notes after them.", "values": {"sites": {"Sr": {"Vzz_1e21_V_per_m2": 0.0}, "Mg1": {"Vzz_1e21_V_per_m2": 0.0}, "Mg2": {"Vzz_1e21_V_per_m2": 0.82, "asymmetry": 0.0, "isotope": "25Mg", "quadrupole_coupling_size_MHz": 3.95, "highest_NQR_line_MHz": 1.19}, "Mg3": {"Vzz_1e21_V_per_m2": 1.3, "asymmetry": 0.94, "isotope": "25Mg", "quadrupole_coupling_size_MHz": 6.24, "highest_NQR_line_MHz": 1.67}, "Ga": {"Vzz_1e21_V_per_m2": -2.73, "asymmetry": 0.0, "Vzz_axis": "along ⟨100⟩", "isotope": "69Ga", "quadrupole_coupling_size_MHz": 11.3, "highest_NQR_line_MHz": 5.64}}}, "structure": {"cell": {"a": 13.783}, "sites": [["Sr", "4a", 0, 0, 0], ["Mg", "8c", 0.25, 0.25, 0.25], ["Mg", "32f", 0.3817, 0.3817, 0.3817], ["Mg", "48h", 0, 0.1757, 0.1757], ["Ga", "24e", 0.2623, 0, 0]], "relaxed_in": "r²SCAN", "starting_structure": "a calculated one from the Alexandria database"}, "ground_state": {"method": "r²SCAN", "program": "dft", "energy_above_hull_meV_per_atom": 51, "magnetic_order": "none"}, "notes_on_the_results": {"notes": ["Among the atoms of Ga, Vzz lies along 3 different directions.", "By Löwdin's projections, Ga's p orbital along the axis of Vzz holds 1.36 electrons, and the two across it 1.29 each on average. These counts move charge from anions to cations, so they compare only between sites with like neighbours, and to about 0.03 electron. In our tests an imbalance of under 0.2 electron followed the gradient poorly.", "At Mg2 and Mg3, a coarser mesh of k-points may change the gradient by up to a quarter, or by 0.04 × 10²¹ V/m² where it is small.", "Where the asymmetry is near 1, Vzz's sign and axis say little."]}, "run_times": {"this_property": ["r²SCAN single point with electric field gradients, 2 runs (29 atoms): 12 s (5×5×5 k-mesh) and 20 s (6×6×6 k-mesh) on 16 vCPUs (Intel Xeon).", "r²SCAN single point (29 atoms, 5×5×5 k-mesh): 22 s on 16 vCPUs (Intel Xeon).", "Together these used 14 vCPU-minutes."]}}